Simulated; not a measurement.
{"formula": "KAcNb6Cl18", "space_group": "R3", "property": "electric field gradients and quadrupole couplings", "method": {"name": "r²SCAN+rVV10", "program": "dft", "known_error": "In our tests on 74 crystals, 83 quadrupole couplings of various elements lay typically 10% from the measured ones, and within 25% four times in five, though small ones can be far off."}, "notes": ["The gradients are for atoms at rest. Vzz is the tensor's principal value of largest size. A coupling is the size of eQVzz/h, for the isotope's tabulated quadrupole moment Q (Stone, IAEA, INDC(NDS)-0833, 2021). A site's number counts its element's sites in the structure's order.", "We haven't compared a gradient at Ac with measurement, so the known error doesn't cover it.", "The values leave out spin–orbit coupling.", "The remaining notes are on the crystal's structure and ground state.", "The gap of a halide in r²SCAN+rVV10 is typically 25 to 35% too narrow, by our tests."], "structure": {"cell": {"a": 9.34, "c": 25.932}, "sites": [["K", "3a", 0, 0, -0.0019], ["Ac", "3a", 0, 0, 0.275], ["Nb", "9b", 0.0291, 0.1927, 0.8224], ["Nb", "9b", 0.171, 0.6971, 0.3978], ["Cl", "9b", 0.0357, 0.2272, 0.6681], ["Cl", "9b", 0.0443, 0.2737, 0.2136], ["Cl", "9b", 0.0714, 0.247, 0.4434], ["Cl", "9b", 0.106, 0.7152, 0.0063], ["Cl", "9b", 0.1416, 0.7015, 0.5522], ["Cl", "9b", 0.1577, 0.7371, 0.7765]], "relaxed_in": "r²SCAN+rVV10", "starting_structure": "a guess, made by putting other elements into another crystal's structure, and relaxing or resizing it with learned potentials"}, "values": {"sites": {"K": {"Vzz_1e21_V_per_m2": 0.62, "asymmetry": 0.0, "isotope": "39K", "quadrupole_coupling_size_MHz": 0.899, "highest_NQR_line_MHz": 0.45}, "Ac": {"Vzz_1e21_V_per_m2": -0.053, "asymmetry": 0.0}, "Nb1": {"Vzz_1e21_V_per_m2": -6.6, "asymmetry": 0.18, "isotope": "93Nb", "quadrupole_coupling_size_MHz": 51.1, "highest_NQR_line_MHz": 8.49}, "Nb2": {"Vzz_1e21_V_per_m2": -5.55, "asymmetry": 0.23, "isotope": "93Nb", "quadrupole_coupling_size_MHz": 42.9, "highest_NQR_line_MHz": 7.12}, "Cl1": {"Vzz_1e21_V_per_m2": -8.8, "asymmetry": 0.56, "Vzz_axis": "at 88° to its shortest bond (to Nb)", "isotope": "35Cl", "quadrupole_coupling_size_MHz": 17.4, "highest_NQR_line_MHz": 9.14}, "Cl2": {"Vzz_1e21_V_per_m2": 9.71, "asymmetry": 0.22, "Vzz_axis": "towards a neighbouring Nb", "isotope": "35Cl", "quadrupole_coupling_size_MHz": 19.2, "highest_NQR_line_MHz": 9.68}, "Cl3": {"Vzz_1e21_V_per_m2": -8.9, "asymmetry": 0.55, "Vzz_axis": "at 90° to its shortest bond (to Nb)", "isotope": "35Cl", "quadrupole_coupling_size_MHz": 17.6, "highest_NQR_line_MHz": 9.22}, "Cl4": {"Vzz_1e21_V_per_m2": 8.76, "asymmetry": 0.55, "Vzz_axis": "towards a neighbouring Nb", "isotope": "35Cl", "quadrupole_coupling_size_MHz": 17.3, "highest_NQR_line_MHz": 9.08}, "Cl5": {"Vzz_1e21_V_per_m2": -8.11, "asymmetry": 0.65, "Vzz_axis": "at 89° to its shortest bond (to Nb)", "isotope": "35Cl", "quadrupole_coupling_size_MHz": 16.0, "highest_NQR_line_MHz": 8.56}, "Cl6": {"Vzz_1e21_V_per_m2": -8.69, "asymmetry": 0.63, "Vzz_axis": "at 87° to its shortest bond (to Nb)", "isotope": "35Cl", "quadrupole_coupling_size_MHz": 17.2, "highest_NQR_line_MHz": 9.13}}}, "ground_state": {"method": "r²SCAN+rVV10", "program": "dft", "energy_above_hull_meV_per_atom": 6, "magnetic_order": "none"}, "notes_on_the_results": {"notes": ["By Löwdin's projections, Cl1's p orbital along the axis of Vzz holds 1.88 electrons, and the two across it 1.72 each on average; Cl2's p orbital along the axis of Vzz holds 1.71 electrons, and the two across it 1.87 each on average; Cl3's p orbital along the axis of Vzz holds 1.87 electrons, and the two across it 1.71 each on average. These counts move charge from anions to cations, so they compare only between sites with like neighbours, and to about 0.03 electron. In our tests an imbalance of under 0.2 electron followed the gradient poorly."]}, "run_times": {"this_property": ["r²SCAN+rVV10 single point with electric field gradients (26 atoms, 4×4×4 k-mesh): 59 s on 16 vCPUs (Intel Xeon).", "r²SCAN+rVV10 single point (26 atoms, 4×4×4 k-mesh): 86 s on 16 vCPUs (Intel Xeon).", "Together these used 39 vCPU-minutes."]}}